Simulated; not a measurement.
{"formula": "InGaAs2", "space_group": "I-42d", "property": "band gap's change with temperature", "method": {"name": "the non-adiabatic theory of Allen, Heine and Cardona, with r²SCAN's electrons and harmonic phonons from displaced atoms in a supercell, and a learned potential's thermal expansion", "program": "VASP 6.6.1, with our DFT code for the Born charges, the electronic permittivity and the expansion's effect on the gap; UPET 0.3.1 for the learned potentials; phonopy 4.13.0 to test the phonons; and our own scripts for the force constants, the longest polar waves, Fröhlich's estimate and the expansion", "known_error": "In our tests on tetrahedral group IV, III–V and II–VI semiconductors, 12 slopes near 300 K were typically 12% off measurement, mostly too gentle, and 15 zero-point shifts 40% off (most against the values in Miglio et al., arXiv:2011.12765), mostly too large in size, but other crystals may err far more: in LiH the method missed nearly all of the gap's measured fall from 0 to 300 K."}, "notes": ["Each shift, and each change of the cell, is from the static crystal, whose atoms are at rest. A band edge's shift is positive upward in energy. The edges' wave vectors are the ground state's, and a real or warm crystal may order its valleys otherwise. Excitons, spin–orbit coupling and the phonons' anharmonicity are left out.", "The thermal expansion is by the quasi-harmonic approximation to first order, in the learned potential PET-OMAD, on a structure that the potential relaxed and DFT didn't. Its strains are put on the cell that is given, and DFT gives their effect on the gap.", "Such potentials' expansions are typically 10 to 20% off measurement, and sometimes far more, and they often err on which axis expands more.", "The phonons were calculated in one supercell, of 64 atoms and with one wave vector for its electrons, and interpolated to a mesh of 16×16×16, with a correction for longer polar waves.", "The vibrations are calculated without rVV10, in the cell that was relaxed with it.", "Fröhlich's binding, αħω, is what the field of the polar phonons alone would give a carrier at its band edge, and is only for comparison. Its mass is the square of the mean of √m over directions and over the edge's bands, a polar phonon's energy from the edge.", "The gap at 300 K is the ground state's gap plus the shift, so it has that gap's error."], "caution": "The crystal's structure or ground state is in some doubt; see the notes after the results.", "values": {"slope_at_300_K_meV_per_K": -0.3, "zero_point_shift_meV": -50, "shift_at_300_K_meV": -109, "change_from_0_to_300_K_meV": -59, "band_gap_at_300_K_in_r²SCAN+rVV10_eV": 0.41, "by_vibrations_at_a_fixed_lattice": {"slope_at_300_K_meV_per_K": -0.19, "zero_point_shift_meV": -26, "shift_at_300_K_meV": -68}, "by_thermal_expansion": {"slope_at_300_K_meV_per_K": -0.11, "zero_point_shift_meV": -24, "shift_at_300_K_meV": -41}, "valence_edge_at_a_fixed_lattice": {"at": "Γ", "slope_at_300_K_meV_per_K": 0.13, "zero_point_shift_meV": 17, "shift_at_300_K_meV": 45}, "conduction_edge_at_a_fixed_lattice": {"at": "Γ", "slope_at_300_K_meV_per_K": -0.06, "zero_point_shift_meV": -8, "shift_at_300_K_meV": -22}, "frohlich_coupling": {"hole": 0.18, "electron": 0.052}, "frohlich_binding_meV": {"hole": 6, "electron": 2}, "frohlich_mass_m_e": {"hole": 0.38, "electron": 0.033}, "mean_electronic_permittivity": 12.2, "mean_static_permittivity": 14.7, "mean_polar_phonon_meV": 31, "mean_phonon_meV": 20, "rms_displacement_along_one_axis_pm": {"Ga": {"0 K": 4.4, "300 K": 9.8}, "As": {"0 K": 4.1, "300 K": 9.3}, "In": {"0 K": 4.1, "300 K": 10.5}}, "volume_change_in_a_learned_potential_percent": {"0 K": 0.38, "300 K": 0.69}, "axes_change_at_300_K_in_a_learned_potential_percent": {"a": 0.18, "c": 0.32}}, "measured": ["Measured on Ga0.5In0.5As (alloy): band gap 0.8 eV (polycrystal, 100 K, direct, n = 5e16 to 2.5e18 cm-3, photoconductivity).", "Measured on Ga0.5In0.5As (alloy, F-43m): band gap 0.81 eV."], "structure": {"cell": {"a": 5.875, "c": 11.654}, "sites": [["In", "4a", 0, 0, 0], ["Ga", "4b", 0, 0, 0.5], ["As", "8d", 0.2757, 0.25, 0.125]], "relaxed_in": "r²SCAN+rVV10", "starting_structure": "a calculated one from the Alexandria database"}, "ground_state": {"method": "r²SCAN+rVV10", "program": "our DFT code", "energy_above_hull_meV_per_atom": 8, "band_gap_eV": 0.51, "magnetic_order": "none"}, "notes_on_the_results": {"notes": ["A second learned potential, PET-MAD, gives its own expansion, likewise of a structure that it relaxed, which moves the gap by −24 meV at 0 K and −48 meV at 300 K, with a slope of −0.131 meV/K.", "Halving that mesh moves the shifts at 0 and 300 K by 4 and 2 meV, and the slope by 0.01 meV/K.", "In VASP's runs for the vibrations, the gap between the wave vectors of the ground state's edges is 0.52 eV before any shift.", "The remaining notes are on the crystal's structure and ground state.", "Only estimates put some other structures of this formula higher, so one may still be lower. They rest partly on a stored DFT result in our DFT code's r²SCAN, shifted by a fit to the scale of our DFT code's r²SCAN+rVV10, and partly on a structure that a learned potential relaxed, and DFT didn't.", "At its size, the gap in r²SCAN+rVV10 is typically 20 to 40% too narrow, by our tests, and can be under half the real one."]}, "run_times": {"this_property": ["Our DFT code, r²SCAN single point (8 atoms, 200 k-points): 12 s on 4 vCPUs (AMD EPYC).", "Our DFT code, r²SCAN DFPT permittivity and Born charges with their ground state (8 atoms, 200 k-points, further k-points of its own for the field's response): 64 s on 16 vCPUs (AMD EPYC).", "The learned potential PET-OMAD, relaxation, and quasi-harmonic phonons in supercells (8-atom unit cell): 1.8 min on 4 vCPUs (AMD EPYC).", "Our DFT code, r²SCAN+rVV10 single point, 7 runs (8 atoms, 200 k-points): 13 to 16 s each on 4 vCPUs (AMD EPYC), summing to 1.7 min.", "Our DFT code, r²SCAN+rVV10 single point with band energies, 7 runs (8 atoms, 147 k-points, bands at 37 k-points): 17 to 18 s each on 4 vCPUs (AMD EPYC), summing to 2.0 min.", "The learned potential PET-MAD, relaxation, and quasi-harmonic phonons in supercells (8-atom unit cell): 2.6 min on 4 vCPUs (AMD EPYC)."]}}